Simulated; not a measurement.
{"series": "β-Hydride elimination from NMe2 in Ti(NMe2)3Z, in the gas", "what_changes": "the ligand Z, which stays", "about": "These values are gathered from the members' own records, and the series may have further members that aren't given here. A pair of members is compared in the methods that have both. The methods disagree on it if two put it in opposite orders, each by more than any stated margin, and it's otherwise too close to tell if one is within that margin. Signs are counted likewise. A percentage is null where the mean size is within the margin. Agreement between methods doesn't show that they're right.", "quantities": [{"quantity": "the reaction's enthalpy at 298 K, in kJ/mol", "methods_and_checks": ["Single points, in Gaussian bases, on PBE0-D3(BJ) structures, with shared vibrational and spin–orbit terms. CCSD(T) is in a triple-zeta basis, with MP2's correction to quadruple zeta. A member may never have been made. The check that follows covers only the members that are marked as within it. On 16 measured enthalpies of reductive elimination (of H2, CH4, SiH4 or a halogen, mostly from groups 13 and 14), ωB97M-V is off by a mean of 11 kJ/mol (3.7%), and passes the marks that were set beforehand."], "members": [{"member": "TiCp(NMe2)3 (Z = Cp)", "ωB97M-V": 162.0, "PBE0-D3(BJ)": 177.9, "r²SCAN-D4": 178.5, "ωB97M(2)": 173.7, "CCSD(T)": 171.7}, {"member": "Ti(MeCp)(NMe2)3 (Z = MeCp, methylcyclopentadienyl)", "ωB97M-V": 161.2, "PBE0-D3(BJ)": 177.8, "r²SCAN-D4": 178.2, "ωB97M(2)": 173.2, "CCSD(T)": 171.1}, {"member": "Ti(C5Me5)(NMe2)3 (Z = C5Me5, pentamethylcyclopentadienyl)", "ωB97M-V": 154.1, "PBE0-D3(BJ)": 166.3, "r²SCAN-D4": 167.6, "ωB97M(2)": 162.5}, {"member": "Ti(NMe2)4 (Z = NMe2, dimethylamido)", "ωB97M-V": 184.2, "PBE0-D3(BJ)": 201.2, "r²SCAN-D4": 197.5, "ωB97M(2)": 191.0, "CCSD(T)": 191.4}], "agreement": {"margin": 4.0, "all methods": {"on_each_member's_sign": {"agree": 4, "disagree": 0}, "on_each_pair's_order": {"agree": 5, "disagree": 0, "too_close_to_tell": 1}}, "PBE0-D3(BJ) against ωB97M-V": {"on_each_member's_sign": {"agree": 4, "disagree": 0}, "on_each_pair's_order": {"agree": 5, "disagree": 0, "too_close_to_tell": 1}, "mean_difference": 15.4, "mean_absolute_difference_as_percent_of_the_mean_size": 9.3, "mean_absolute_difference_in_changes_between_members_as_percent_of_their_mean_size": 16.6}, "r²SCAN-D4 against ωB97M-V": {"on_each_member's_sign": {"agree": 4, "disagree": 0}, "on_each_pair's_order": {"agree": 5, "disagree": 0, "too_close_to_tell": 1}, "mean_difference": 15.1, "mean_absolute_difference_as_percent_of_the_mean_size": 9.1, "mean_absolute_difference_in_changes_between_members_as_percent_of_their_mean_size": 15.5}, "ωB97M(2) against ωB97M-V": {"on_each_member's_sign": {"agree": 4, "disagree": 0}, "on_each_pair's_order": {"agree": 5, "disagree": 0, "too_close_to_tell": 1}, "mean_difference": 9.73, "mean_absolute_difference_as_percent_of_the_mean_size": 5.9, "mean_absolute_difference_in_changes_between_members_as_percent_of_their_mean_size": 20.7}, "CCSD(T) against ωB97M-V": {"on_each_member's_sign": {"agree": 3, "disagree": 0}, "on_each_pair's_order": {"agree": 2, "disagree": 0, "too_close_to_tell": 1}, "mean_difference": 8.93, "mean_absolute_difference_as_percent_of_the_mean_size": 5.3, "mean_absolute_difference_in_changes_between_members_as_percent_of_their_mean_size": 11.7}}}, {"quantity": "the saddle point's enthalpy over the separate reactants at 298 K, in kJ/mol", "methods_and_checks": ["Single points, in Gaussian bases, on PBE0-D3(BJ) structures, with shared vibrational and spin–orbit terms. CCSD(T) is in a triple-zeta basis, with MP2's correction to quadruple zeta. A member may never have been made. The check that follows covers only the members that are marked as within it. A check on 9 measured activation energies (of β-hydride elimination from alkyls of B, Al and Ga, and of the decay of SiH4, Si2H6 and GeH4) missed its marks, as only 5 gave a saddle in PBE0. With ωB97M-V added for such saddles, 9 of the same cases give one, and ωB97M-V is off by a mean of 10 kJ/mol (6.3%), and most on Si2H6, whose saddle lies under its products. Its changes between like molecules are 83% off, and too few are clear for a verdict."], "members": [{"member": "TiCp(NMe2)3 (Z = Cp)", "ωB97M-V": 206.8, "PBE0-D3(BJ)": 210.7, "r²SCAN-D4": 205.4, "ωB97M(2)": 210.4, "CCSD(T)": 208.4}, {"member": "Ti(MeCp)(NMe2)3 (Z = MeCp, methylcyclopentadienyl)", "ωB97M-V": 208.6, "PBE0-D3(BJ)": 211.0, "r²SCAN-D4": 205.5, "ωB97M(2)": 212.3, "CCSD(T)": 210.6}, {"member": "Ti(C5Me5)(NMe2)3 (Z = C5Me5, pentamethylcyclopentadienyl)", "ωB97M-V": 200.4, "PBE0-D3(BJ)": 206.2, "r²SCAN-D4": 202.8, "ωB97M(2)": 204.4}, {"member": "Ti(NMe2)4 (Z = NMe2, dimethylamido)", "ωB97M-V": 196.7, "PBE0-D3(BJ)": 205.6, "r²SCAN-D4": 198.1, "ωB97M(2)": 197.1, "CCSD(T)": 194.8}], "agreement": {"margin": 4.0, "all methods": {"on_each_member's_sign": {"agree": 4, "disagree": 0}, "on_each_pair's_order": {"agree": 2, "disagree": 0, "too_close_to_tell": 4}}, "PBE0-D3(BJ) against ωB97M-V": {"on_each_member's_sign": {"agree": 4, "disagree": 0}, "on_each_pair's_order": {"agree": 4, "disagree": 0, "too_close_to_tell": 2}, "mean_difference": 5.25, "mean_absolute_difference_as_percent_of_the_mean_size": 2.6, "mean_absolute_difference_in_changes_between_members_as_percent_of_their_mean_size": 50.8}, "r²SCAN-D4 against ωB97M-V": {"on_each_member's_sign": {"agree": 4, "disagree": 0}, "on_each_pair's_order": {"agree": 2, "disagree": 0, "too_close_to_tell": 4}, "mean_difference": -0.175, "mean_absolute_difference_as_percent_of_the_mean_size": 1.0, "mean_absolute_difference_in_changes_between_members_as_percent_of_their_mean_size": 45.8}, "ωB97M(2) against ωB97M-V": {"on_each_member's_sign": {"agree": 4, "disagree": 0}, "on_each_pair's_order": {"agree": 4, "disagree": 0, "too_close_to_tell": 2}, "mean_difference": 2.93, "mean_absolute_difference_as_percent_of_the_mean_size": 1.4, "mean_absolute_difference_in_changes_between_members_as_percent_of_their_mean_size": 25.9}, "CCSD(T) against ωB97M-V": {"on_each_member's_sign": {"agree": 3, "disagree": 0}, "on_each_pair's_order": {"agree": 2, "disagree": 0, "too_close_to_tell": 1}, "mean_difference": 0.567, "mean_absolute_difference_as_percent_of_the_mean_size": 0.9, "mean_absolute_difference_in_changes_between_members_as_percent_of_their_mean_size": 32.8}}}]}